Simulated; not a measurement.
{"formula": "Ga2(SO4)(TeO3)(OH)2", "space_group": "P2_1/m", "property": "spin–orbit splittings at the band edges", "method": {"name": "r²SCAN with spin–orbit coupling", "program": "dft", "known_error": "In our tests on 11 semiconductors with no atom heavier than tellurium, r²SCAN's split-off energies were typically 5% under the measured ones (in Carrier and Wei, arXiv:cond-mat/0403409), while its gaps are usually too narrow, and its spin splittings have had only one test against measurement (Sakano et al., arXiv:1205.3005)."}, "notes": ["The bands, and so the gap, were made self-consistent with spin–orbit coupling, with no atom moved.", "The crystal has an inversion, which with time reversal keeps every level twofold, so no band's spins are split.", "Coordinates of k are in the reciprocal axes of the conventional cell.", "The remaining notes are on the crystal's structure and ground state.", "The gap in r²SCAN+rVV10 is typically 20 to 30% too narrow, by our tests."], "structure": {"cell": {"a": 5.004, "b": 9.725, "c": 6.938, "beta": 93.86}, "sites": [["Ga", "4f", 0.2422, 0.0771, 0.4438], ["H", "4f", 0.167, -0.0378, 0.7772], ["Te", "2e", 0.8122, 0.25, 0.6955], ["S", "2e", 0.4624, 0.25, 0.0992], ["O", "2e", 0.0722, 0.25, 0.495], ["O", "2e", 0.3887, 0.25, 0.8906], ["O", "2e", 0.7522, 0.25, 0.1382], ["O", "4f", 0.0679, 0.0178, 0.6808], ["O", "4f", 0.3422, 0.1244, 0.1849], ["O", "4f", 0.4031, 0.6103, 0.433]], "relaxed_in": "r²SCAN+rVV10", "starting_structure": "a measured one from the Crystallography Open Database"}, "values": {"r²SCAN_gap_without_the_coupling_eV": 4.98, "r²SCAN_gap_with_the_coupling_eV": 4.88, "valence_top_at": "zone-boundary point k = (0.5, 0, −0.5)", "conduction_bottom_at": "near k = (0, 0.38, 0.5)", "valence_spin_splitting_meV": 0, "valence_spin_splitting_coefficient_α_eV_Å": 0, "conduction_spin_splitting_meV": 0, "conduction_spin_splitting_coefficient_α_eV_Å": 0}, "ground_state": {"method": "r²SCAN+rVV10", "program": "dft", "energy_above_hull_meV_per_atom": 0, "magnetic_order": "none"}, "notes_on_the_results": {"notes": ["Without the coupling, neither edge is a threefold level that lies clear of the other bands, so no split-off energy is given."]}, "run_times": {"this_property": ["r²SCAN single point (30 atoms, 36 k-points): 20 s on 4 vCPUs (AMD EPYC).", "r²SCAN single point (30 atoms, 120 k-points): 13 s on 16 vCPUs (AMD EPYC).", "r²SCAN single point with band energies, 3 runs (30 atoms, 36 k-points): from 7 s (bands at 25 k-points) to 19 s (bands at 78 k-points) on 16 vCPUs (AMD EPYC), summing to 34 s.", "r²SCAN+SOC single point with band energies (30 atoms, 36 k-points, with a search for the band edges over many further k-points): 24 s on 16 vCPUs (AMD EPYC).", "Together these used 20 vCPU-minutes."]}}